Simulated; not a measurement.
{"formula": "CuAu3Ga2", "space_group": "Pmmn", "property": "Bader charges", "method": {"name": "r²SCAN, with Bader's analysis of the density", "program": "our DFT code", "known_error": "In our tests on over 100 crystals, our DFT code's and VASP's mean charges of an element differed by 0.01 e in the median, and by about 0.3 e at most, in perchlorates, where our DFT code's match a calculation with all the electrons."}, "notes": ["Sites are numbered by element in the order of the structure's list, and are given only where an element's atoms differ by 0.05 e or more.", "A Bader charge is not an oxidation state: in a salt it's usually smaller, and in an alloy it also counts how the atoms share the space.", "Our own script averages the atoms' charges, and gives any maximum of the density on a bond between two like atoms of a non-metal or metalloid to those atoms.", "Electrons between the atoms, as in an electride, count as an atom's unless the density has a maximum there.", "The values leave out spin–orbit coupling."], "structure": {"origin_choice": 2, "cell": {"a": 3.466, "b": 10.638, "c": 5.321}, "sites": [["Cu", "2a", 0.25, 0.25, 0.1321], ["Au", "2a", 0.25, 0.25, 0.6341], ["Au", "4e", 0.25, 0.5807, 0.6677], ["Ga", "4e", 0.25, 0.5955, 0.1475]], "relaxed_in": "r²SCAN", "starting_structure": "a calculated one from the Alexandria database"}, "values": {"mean_charges_e": {"Cu": 0.26, "Au": -0.53, "Ga": 0.67}, "charges_of_unlike_sites_e": {"Au1": -0.58, "Au2": -0.51}, "mean_basin_volumes_Å3": {"Cu": 12.2, "Au": 20.0, "Ga": 12.9}}, "ground_state": {"method": "r²SCAN", "program": "our DFT code", "energy_above_hull_meV_per_atom": 48, "magnetic_order": "none"}, "run_times": {"this_property": ["Our DFT code, r²SCAN single point with Bader charges (12 atoms, 448 k-points): 49 s on 4 vCPUs (AMD EPYC)."]}}